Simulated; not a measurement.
{"material": "amorphous SiO₂/largely crystalline HfO₂ with an oxide layer of 50% Dy and 50% P", "family": "dipole layers between amorphous silica and largely crystalline hafnia", "design": {"dopant": "Dy", "codopant": "P", "share": 50}, "added_cations_1e14_per_cm2": {"Dy": 3.63, "P": 3.63}, "method": "Learned potentials made this structure. NEP89 quenched the two films, and PET-MAD relaxed them, and then, with every mass set to 25 u, melted the middle of the stack at 5000 K, held it at 3200 K for 4.5 ps, cooled it to 1400 K in 9 ps and then to 100 K, and relaxed it. r²SCAN in our DFT code at 500 eV (PAW, Γ point, dipole correction) then relaxed it for up to 12 steps, towards 0.12 eV/Å. Atoms tagged 0 stayed where the potentials put them, and those tagged 2 moved as one body. The undoped stacks' and crystalline oxides' values were calculated beforehand in our DFT code, with the same PAW files. A threshold shift is the vacuum step of a blank, which is the same stack with a layer of HfO₂, less this stack's. The learned potential is poor for open 4f shells, so it melted Y in place of Dy, and only the DFT relaxation tells the two apart. There Dy is trivalent, with its 4f electrons held in the core, so their levels are left out of the gap. In trials with P alone, no chain of bonds joined the silica to the hafnia in 3 of 16 cells. The shift of such a cell is that of two separate faces with the oxide between them, and not of a bonded gate stack.", "check_against_measurements": "This method missed its check: for six elements, differences between mean shifts were 0.32 V off, where 0.25 was allowed and predicting no change gives 0.44. That supports a large change's direction, and not its size. The other quantities are unchecked. Measured with Dy alone, in other stacks: about −0.25 V from a 1 nm cap, of which an unknown share reached the interface (Van Elshocht et al., Journal of Vacuum Science and Technology B 27, 209, 2009). No measured shift was compared for P.", "limits": "There is no silicon channel, gate metal or fixed charge, and the layer was put at the interface by hand. The potentials have no explicit long-range electrostatics. PET-MAD's energies favour large dipoles more than r²SCAN's do, so it probably exaggerates differences between layers. The slab's free faces can set its gap. The melt's height is fixed by an assumed volume for each oxide, which the added thickness mostly repeats.", "note": "This is one small glass. Its step scatters from glass to glass by 0.6 to 1.2 V, depending on the layer, so only the mean of many is a prediction. A state's shares are as our DFT code divides it among the atoms, and another division would give other shares.", "caution": "Some of these results are doubtful; see the notes after them.", "zero_of_the_shifts": "The blank only adds HfO₂ to HfO₂, which should shift nothing, yet its vacuum step lies 0.26 ± 0.05 V from that of the stack with no layer, for an unknown cause. So the zero of these shifts is unsure by about that much, and those from the blank were mostly more negative than the measured ones. This layer's mean shift is negative from the blank and positive from the stack with no layer, so the calculation doesn't show which way it moves a threshold.", "threshold_shift_of_all_cells_V": {"mean": -0.204, "standard_error": 0.08, "cells": 128, "mean_from_the_stack_with_no_layer": 0.061}, "r2SCAN": {"vacuum_step_hafnia_less_silica_eV": -0.657, "slab_gap_eV": 4.253, "highest_filled_state_shares": {"Si": 0.0, "O": 0.96, "Hf": 0.04, "Dy": 0.0, "P": 0.0}, "lowest_empty_state_shares": {"Si": 0.01, "O": 0.46, "Hf": 0.43, "Dy": 0.09, "P": 0.0}, "threshold_shift_V": -0.822, "largest_force_left_eV_per_angstrom": 0.116, "dopants": {"Dy": {"effective_coordination_number": 5.29, "oxygen_bond_angstrom": 2.257, "share_of_its_oxygens_on_Si": 0.52, "share_of_its_oxygens_on_Hf": 0.67}, "P": {"effective_coordination_number": 3.85, "oxygen_bond_angstrom": 1.531, "share_of_its_oxygens_on_Si": 0.44, "share_of_its_oxygens_on_Hf": 0.44}}, "Si_O_Si_bridges": 36, "oxygens_on_one_Si": 24, "O_O_bonds": 0}, "structure_from_the_learned_potentials": {"cell_angstrom": [10.5, 10.5, 30.0], "elements": "Si O Si O O O O O O Si O O Si O O O Si O O O Si O O O Si O O O O O Si O Si Si Si Si Si Si O O O O O Si Si O O O Si O O Si O Si Si O O Si O Si O O O O Si O O O O O Si O O Hf O O O O O O O O Hf Hf O Hf O O Hf O O O O O O O O O Hf Hf Hf Hf Hf Hf Hf O Hf O O O O O Hf Hf Hf Hf O O O Hf O O O Hf O O O Hf O O O O O Hf Hf O O O O Hf O Hf O O Dy O O O O Dy O O P Dy O Dy P O O O P P O O O O O O", "tags": "001010011000010001111111000001010000111000110110110101100110010001101110211221221112112121212112221212111221111211212211222211222212122112121221111111111111111111111111", "positions_angstrom": [[4.132, 8.754, 6.066], [2.688, 8.373, 5.364], [4.814, 9.447, 19.116], [7.721, 10.191, 6.427], [7.445, 1.282, 13.111], [3.812, 10.216, 6.674], [1.936, 1.716, 6.184], [4.242, 2.699, 10.408], [9.464, 2.061, 14.971], [5.612, 3.394, 6.778], [0.353, 2.418, 8.274], [10.269, 0.332, 6.78], [8.254, 7.881, 8.601], [9.642, 2.924, 10.468], [8.756, 3.938, 8.036], [3.432, 5.638, 8.484], [9.342, 2.672, 8.867], [3.284, 0.266, 10.919], [6.01, 9.557, 18.025], [6.662, 5.643, 16.021], [8.338, 8.572, 11.466], [6.361, 4.375, 10.775], [1.383, 1.828, 15.129], [3.355, 7.928, 10.041], [0.407, 1.832, 6.736], [3.043, 1.366, 8.454], [9.001, 9.326, 8.584], [4.945, 4.82, 6.354], [0.233, 7.231, 5.685], [3.874, 8.616, 12.375], [9.237, 6.753, 6.124], [7.614, 7.869, 12.662], [8.638, 3.799, 6.409], [2.546, 6.866, 9.109], [3.883, 5.871, 6.929], [1.753, 7.31, 6.211], [5.163, 6.016, 15.257], [9.47, 9.217, 16.827], [6.707, 1.824, 10.479], [9.83, 2.774, 5.908], [2.514, 5.866, 6.034], [5.71, 3.415, 8.382], [5.405, 7.064, 11.083], [4.122, 10.239, 12.173], [7.04, 8.724, 6.208], [6.965, 1.489, 17.081], [1.656, 2.133, 10.577], [8.46, 1.379, 8.39], [5.79, 3.124, 10.011], [0.26, 2.164, 12.831], [4.424, 7.41, 6.954], [1.573, 5.861, 11.59], [5.634, 8.903, 5.404], [7.79, 4.687, 15.281], [0.512, 2.888, 11.367], [9.16, 6.843, 7.747], [8.917, 5.226, 5.696], [3.09, 1.631, 10.05], [8.106, 7.539, 10.166], [3.354, 1.25, 6.885], [6.888, 8.104, 7.729], [3.144, 6.257, 11.906], [7.098, 3.296, 6.112], [4.581, 2.198, 6.374], [8.854, 0.055, 7.54], [5.024, 8.04, 19.918], [8.058, 10.124, 11.107], [1.863, 7.658, 7.831], [9.992, 8.575, 11.706], [5.66, 10.358, 11.847], [7.003, 0.739, 11.656], [8.114, 7.74, 5.461], [9.039, 1.568, 24.582], [10.286, 6.042, 14.81], [8.624, 4.2, 18.714], [6.23, 1.566, 24.632], [9.04, 5.07, 24.579], [0.851, 4.696, 18.226], [1.3, 3.317, 22.82], [3.795, 8.567, 24.583], [3.474, 3.788, 18.405], [5.812, 0.003, 15.018], [2.549, 5.411, 17.286], [10.334, 10.315, 24.208], [1.307, 6.232, 15.961], [8.649, 3.358, 20.475], [3.79, 1.573, 24.578], [8.81, 9.574, 18.327], [7.667, 1.568, 23.109], [7.687, 8.474, 20.93], [3.831, 6.816, 22.623], [3.83, 0.562, 13.565], [9.046, 8.569, 24.582], [1.785, 1.493, 18.363], [1.485, 9.202, 13.1], [3.787, 5.07, 24.583], [6.229, 5.066, 24.633], [3.825, 3.324, 22.623], [7.611, 1.183, 15.122], [5.084, 6.817, 24.209], [9.461, 5.838, 18.111], [2.418, 5.068, 23.107], [9.489, 8.853, 20.081], [6.812, 0.912, 18.996], [6.735, 6.751, 20.315], [6.55, 3.318, 22.819], [10.337, 6.817, 24.204], [7.844, 1.535, 20.646], [9.132, 4.988, 16.194], [0.405, 10.179, 20.104], [2.945, 6.794, 18.511], [9.076, 3.316, 22.625], [3.371, 6.753, 20.421], [1.648, 3.248, 19.477], [7.667, 5.068, 23.108], [2.279, 10.446, 20.208], [9.079, 10.316, 22.625], [0.98, 5.068, 24.63], [0.448, 9.821, 16.679], [1.917, 0.576, 16.637], [0.98, 1.566, 24.636], [6.236, 8.569, 24.634], [6.553, 10.316, 22.817], [5.079, 3.318, 24.206], [8.376, 5.282, 13.893], [5.082, 5.576, 20.385], [6.555, 6.819, 22.822], [5.087, 10.316, 24.207], [1.303, 10.318, 22.82], [3.83, 10.314, 22.626], [1.097, 4.358, 11.725], [9.08, 6.819, 22.622], [2.66, 1.852, 20.843], [2.422, 8.568, 23.109], [2.416, 1.568, 23.109], [2.53, 4.869, 20.821], [7.484, 6.76, 18.51], [1.306, 6.819, 22.815], [4.167, 4.975, 16.056], [10.33, 3.316, 24.209], [5.98, 2.738, 19.091], [7.671, 8.568, 23.11], [0.986, 8.566, 24.632], [2.515, 8.544, 20.984], [6.85, 8.082, 16.662], [3.293, 9.736, 18.601], [4.182, 1.79, 15.791], [0.468, 4.066, 14.416], [5.353, 5.673, 13.73], [6.849, 5.85, 12.226], [0.728, 6.665, 12.753], [10.496, 2.909, 20.347], [4.366, 0.448, 15.046], [4.541, 3.486, 20.532], [7.047, 3.262, 15.28], [5.409, 3.228, 17.01], [0.345, 8.306, 12.968], [5.018, 7.52, 15.763], [1.345, 6.33, 10.068], [10.143, 7.148, 19.478], [0.262, 2.564, 14.36], [4.027, 7.455, 11.381], [5.177, 0.276, 19.999], [7.685, 5.095, 21.032], [10.009, 8.012, 14.212], [8.348, 9.844, 15.816], [3.395, 10.002, 15.761], [9.293, 7.575, 16.668]]}, "structure_after_r2SCAN": {"cell_angstrom": [10.5, 10.5, 30.0], "elements": "Si O Si O O O O O O Si O O Si O O O Si O O O Si O O O Si O O O O O Si O Si Si Si Si Si Si O O O O O Si Si O O O Si O O Si O Si Si O O Si O Si O O O O Si O O O O O Si O O Hf O O O O O O O O Hf Hf O Hf O O Hf O O O O O O O O O Hf Hf Hf Hf Hf Hf Hf O Hf O O O O O Hf Hf Hf Hf O O O Hf O O O Hf O O O Hf O O O O O Hf Hf O O O O Hf O Hf O O Dy O O O O Dy O O P Dy O Dy P O O O P P O O O O O O", "tags": "001010011000010001111111000001010000111000110110110101100110010001101110211221221112112121212112221212111221111211212211222211222212122112121221111111111111111111111111", "positions_angstrom": [[4.132, 8.754, 6.066], [2.688, 8.373, 5.364], [4.402, 9.6, 18.828], [7.721, 10.191, 6.427], [7.345, 1.373, 13.071], [3.812, 10.216, 6.674], [1.936, 1.716, 6.184], [4.192, 2.717, 10.404], [9.336, 2.119, 14.946], [5.612, 3.394, 6.778], [0.353, 2.418, 8.274], [10.269, 0.332, 6.78], [8.254, 7.881, 8.601], [9.625, 2.925, 10.463], [8.756, 3.938, 8.036], [3.432, 5.638, 8.484], [9.342, 2.672, 8.867], [3.291, 0.235, 10.857], [5.655, 9.698, 17.818], [6.582, 5.85, 15.793], [8.266, 8.608, 11.443], [6.33, 4.366, 10.751], [1.256, 1.778, 15.112], [3.264, 7.961, 10.066], [0.407, 1.832, 6.736], [3.043, 1.366, 8.454], [9.001, 9.326, 8.584], [4.945, 4.82, 6.354], [0.233, 7.231, 5.685], [3.88, 8.625, 12.388], [9.237, 6.753, 6.124], [7.526, 7.922, 12.64], [8.638, 3.799, 6.409], [2.546, 6.866, 9.109], [3.883, 5.871, 6.929], [1.753, 7.31, 6.211], [5.04, 6.113, 15.097], [9.276, 9.32, 16.77], [6.644, 1.814, 10.435], [9.83, 2.774, 5.908], [2.514, 5.866, 6.034], [5.71, 3.415, 8.382], [5.311, 7.05, 11.011], [4.101, 10.244, 12.14], [7.04, 8.724, 6.208], [6.761, 1.578, 17.024], [1.62, 2.071, 10.59], [8.46, 1.379, 8.39], [5.742, 3.122, 9.999], [0.176, 2.14, 12.822], [4.424, 7.41, 6.954], [1.526, 5.823, 11.544], [5.634, 8.903, 5.404], [7.666, 4.783, 15.165], [0.488, 2.851, 11.372], [9.16, 6.843, 7.747], [8.917, 5.226, 5.696], [3.064, 1.623, 10.045], [8.04, 7.55, 10.158], [3.354, 1.25, 6.885], [6.888, 8.104, 7.729], [3.057, 6.298, 11.926], [7.098, 3.296, 6.112], [4.581, 2.198, 6.374], [8.854, 0.055, 7.54], [4.612, 8.237, 19.683], [8.026, 10.169, 11.097], [1.863, 7.658, 7.831], [9.921, 8.588, 11.615], [5.643, 10.342, 11.836], [6.949, 0.765, 11.632], [8.114, 7.74, 5.461], [8.632, 1.798, 24.347], [10.194, 6.032, 14.651], [8.191, 4.405, 18.47], [5.823, 1.796, 24.397], [8.633, 5.3, 24.344], [0.567, 4.922, 18.007], [0.893, 3.547, 22.585], [3.388, 8.797, 24.348], [3.166, 3.902, 18.238], [5.691, 0.035, 14.969], [2.349, 5.524, 17.097], [9.927, 10.545, 23.973], [1.285, 6.319, 15.639], [8.19, 3.556, 20.23], [3.383, 1.803, 24.343], [8.535, 9.677, 18.22], [7.261, 1.798, 22.874], [7.275, 8.722, 20.69], [3.424, 7.046, 22.388], [3.769, 0.64, 13.474], [8.639, 8.799, 24.347], [1.486, 1.627, 18.247], [1.469, 9.113, 12.941], [3.38, 5.301, 24.348], [5.822, 5.296, 24.398], [3.418, 3.554, 22.388], [7.471, 1.294, 15.075], [4.677, 7.047, 23.974], [9.156, 6.026, 17.991], [2.012, 5.298, 22.872], [9.17, 9.02, 20.016], [6.45, 1.007, 18.905], [6.336, 6.978, 20.084], [6.143, 3.548, 22.584], [9.93, 7.047, 23.969], [7.481, 1.682, 20.509], [9.007, 5.111, 16.065], [0.056, 10.388, 19.934], [2.64, 6.971, 18.27], [8.669, 3.546, 22.39], [2.97, 6.96, 20.2], [1.263, 3.443, 19.287], [7.26, 5.298, 22.873], [1.925, 10.693, 19.994], [8.672, 10.546, 22.39], [0.574, 5.298, 24.395], [0.274, 9.863, 16.663], [1.818, 0.509, 16.642], [0.573, 1.796, 24.401], [5.83, 8.799, 24.399], [6.147, 10.546, 22.582], [4.673, 3.548, 23.971], [8.289, 5.224, 13.736], [4.686, 5.789, 20.183], [6.148, 7.049, 22.587], [4.68, 10.546, 23.972], [0.896, 10.548, 22.585], [3.423, 10.544, 22.391], [1.111, 4.309, 11.724], [8.673, 7.049, 22.387], [2.245, 2.085, 20.676], [2.016, 8.799, 22.874], [2.009, 1.798, 22.874], [2.127, 5.078, 20.59], [7.129, 6.971, 18.308], [0.899, 7.049, 22.58], [4.083, 5.094, 15.972], [9.923, 3.546, 23.974], [5.696, 2.876, 18.993], [7.265, 8.798, 22.875], [0.58, 8.796, 24.397], [2.136, 8.765, 20.734], [6.636, 8.276, 16.456], [2.879, 9.894, 18.28], [4.025, 1.774, 15.765], [0.402, 4.046, 14.396], [5.218, 5.697, 13.584], [6.783, 5.883, 12.151], [0.58, 6.627, 12.616], [10.054, 3.176, 20.064], [4.233, 0.458, 14.972], [4.165, 3.71, 20.324], [6.887, 3.375, 15.252], [5.191, 3.312, 16.894], [0.28, 8.283, 12.858], [4.846, 7.629, 15.537], [1.336, 6.26, 10.012], [9.799, 7.307, 19.403], [0.171, 2.548, 14.35], [3.96, 7.47, 11.388], [4.67, 0.445, 19.72], [7.291, 5.323, 20.792], [9.947, 8.03, 14.106], [8.223, 9.967, 15.7], [3.249, 9.977, 15.586], [9.095, 7.691, 16.587]]}, "notes_on_the_results": {"known_limit": "Where our DFT code holds a lanthanide's 4f shell in the core, it uses pslibrary's PAW files with an added f projector. That projector was set by agreement with VASP, so a repeat in VASP isn't wholly independent. "}, "run_times": ["melt and quench of 2 cells with the learned potential PET-MAD, 64 runs (168 atoms): 2,572 to 6,268 s each on 4 vCPUs (AMD EPYC, Intel Xeon).", "r²SCAN relaxation in our DFT code, 128 runs (168 atoms): 143 to 1,090 s each on 16 vCPUs (AMD EPYC, Intel Xeon).", "HSE06 single point in our DFT code, 4 runs (168 atoms): 658 to 1,428 s each on 16 vCPUs (AMD EPYC, Intel Xeon)."]}